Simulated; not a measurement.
{"formula": "Ag2BiO3", "space_group": "Pnn2", "property": "point defect", "of": {"defect": "Cl on O's site", "site": ["O", "4c", 0.1085, 0.7139, 0.5075]}, "method": {"name": "HSE06 supercell at one k-point, with the atoms held where r²SCAN left them after a search in PBEsol, and corrected for its size", "program": "VASP 6.6.1, with our DFT code for the band gap and the permittivities, and pydefect 0.10.1 for the correction"}, "notes": ["Only the nearest neighbours are listed, so longer bonds may be left out.", "The remaining notes are on the crystal's structure and ground state.", "r²SCAN puts Cu's and Ag's filled d levels too high, so such a compound's gap is typically 0.8 to 1.5 eV too narrow, and can close."], "caution": "Some of these results are doubtful; see the notes after them.", "structure": {"cell": {"a": 6.041, "b": 6.302, "c": 9.595}, "sites": [["Ag", "4c", 0.0278, 0.2532, 0], ["Ag", "4c", 0.2467, 0.0011, 0.2569], ["Bi", "2a", 0, 0, 0.6459], ["Bi", "2b", 0, 0.5, 0.3554], ["O", "4c", 0.1085, 0.7139, 0.5075], ["O", "4c", 0.1738, 0.6844, 0.1968], ["O", "4c", 0.1969, 0.8214, 0.8186]], "relaxed_in": "r²SCAN", "starting_structure": "a measured one from the Crystallography Open Database"}, "values": {"host_band_gap_eV": 1.58, "stable_charges": null, "transition_levels": [{"charges": "+1/-1", "above_valence_band_eV": null, "below_conduction_band_eV": null}]}, "ground_state": {"method": "r²SCAN", "program": "our DFT code", "energy_above_hull_meV_per_atom": 0, "magnetic_order": "none"}, "notes_on_the_results": {"notes": ["Charges from +1 to −1 were calculated, in a supercell of 96 atoms whose images lie 12.1 Å apart. There, at one mean-value k-point, away from Γ, VASP relaxed 14 defect structures with PBEsol, and then, with r²SCAN, the best at each charge that the defect held. A relaxation stops, often at its first step in the second functional, once it is predicted to gain under 4 meV more in the first or 8 meV in the second, and that gain is counted. One that runs out of steps may have up to 50 meV left. The size correction (after Kumagai and Oba) uses a static permittivity of 20 to 23 by axis. Of three sites it is on the one that is lowest at a charge of +1, by 0.11 and 0.21 eV in PBEsol. Its other charges were started only there, and on another site its levels may differ.", "VASP then ran HSE06 on two of the defect's structures and on the perfect cell, with the atoms held. Those are the states that were stable in r²SCAN or might become so, and the hybrid hasn't tested any other charge. The valence-band top is the perfect cell's highest level, moved by r²SCAN's step from its k-point to the true top, and the gap of 1.6 eV is HSE06's by our DFT code. These values leave out spin–orbit coupling, which narrows the ground state's gap by 0.04 eV.", "As the Fermi level rises through the gap, the defect's charge seems to go from +1 to −1. (+1/−1) isn't settled: at a charge of 0, not every starting structure settled in the search for a distortion that traps its hole. Whatever that state's energy, the charges +1 and −1 cross 0.73 eV above the valence-band top and 0.85 eV below the conduction-band bottom, so the acceptor level is at least that deep. The charge of +1 may not be stable at all, since the state at a charge of 0 may lie lower.", "Counting from the valence-band top, the study from r²SCAN's energies, in the same gap, has (+1/−1) unsettled at 0.77 eV.", "At a charge of +1, it has 2 Ag at 2.57 to 2.72 Å, 2 Bi at 2.63 to 2.97 Å and 2 O at 3.08 Å, where O had 2 Bi at 2.09 to 2.33 Å, 2 Ag at 2.21 to 2.88 Å and 2 O at 3.00 to 3.11 Å, and lies 0.9 Å off the site. At a charge of −1, it has 3 Ag at 2.55 to 3.00 Å, 2 Bi at 2.87 to 3.05 Å and 2 O at 2.93 to 3.01 Å, where O had 2 Bi at 2.09 to 2.33 Å, 1 Ag at 2.21 Å and 1 O at 3.11 Å, and lies 1.4 Å off the site, and one O atom has moved 1.0 Å away from the defect's site.", "Not every starting structure settled in the search for a distortion that traps a hole at a charge of −1, so a lower state at a charge of 0 may have been missed."], "on_the_method": {"known_error": "Twenty donors' levels were 0.13 eV from measured ones on average, but the eight deeper than 0.1 eV were 0.3 off and the worst 1.2."}}, "run_times": {"this_property": ["Our DFT code, r²SCAN single point (24 atoms, 24 k-points): 17 s on 4 vCPUs (AMD EPYC).", "Our DFT code, HSE06 single point with band energies (24 atoms, 54 k-points, bands at 4 k-points): 5.7 min on 16 vCPUs (AMD EPYC).", "Our DFT code, r²SCAN single point with band energies (24 atoms, 75 k-points, bands at 4 k-points): 41 s on 4 vCPUs (AMD EPYC).", "Our DFT code, r²SCAN DFPT Γ-point phonons, permittivity and Born charges with their ground state (24 atoms, 72 k-points, further k-points of its own for the field's response): 3.7 min on 16 vCPUs (AMD EPYC).", "pydefect, finite-size charge corrections, 14 runs: 2 to 4 s each on 4 vCPUs (AMD EPYC), summing to 36 s.", "Its runs, timed or not, include those on the perfect crystal, and the semilocal search for the defect's structures."]}}